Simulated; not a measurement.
{"formula": "NpPuO6", "space_group": "P-1", "property": "magnetic ground state among collinear orders", "method": {"name": "r²SCAN+rVV10", "program": "dft", "known_error": "On compounds of Ce, Yb and the actinides in our tests, it told rightly whether a magnet has a net moment or is an antiferromagnet in 29 of 41, and gave moments to 30 of 43 that have no magnetic order."}, "notes": ["The moments are spins alone, and a site's is that within a sphere whose radius is about 0.4 of its atom's shortest bond.", "A label such as O1 counts that element's sites, in the structure's order.", "The values with spin–orbit coupling rest on a further run, with no atom moved and the spins started along c. All the others leave it out. A small change in an actinide's spin doesn't show that the coupling matters little.", "A partly filled 5f shell has several states in r²SCAN, and a calculation can end in one that is up to 0.1 eV per atom above the lowest, with another gap and another ranking of the magnetic orders.", "The moments on neptunium and plutonium are the spins alone, without the orbital moment, which opposes the spin and is usually as large or larger. The real moments on neptunium and plutonium, and their order, may be quite different, or they may vanish.", "r²SCAN puts the filled 5f levels of neptunium and plutonium too high and the empty ones too low, so the real gap may be much wider than r²SCAN's, as it was by 1.5 to 2 eV in our tests of three dioxides."], "caution": "Some of these results are doubtful; see the notes after them.", "structure": {"cell": {"a": 3.712, "b": 4.881, "c": 6.2, "alpha": 83.32, "beta": 71.02, "gamma": 98.98}, "sites": [["Np", "1a", 0, 0, 0], ["Pu", "1g", 0, 0.5, 0.5], ["O", "2i", 0.0421, 0.7317, 0.8178], ["O", "2i", 0.3646, 0.7901, 0.1722], ["O", "2i", 0.305, 0.2545, 0.5159]], "relaxed_in": "r²SCAN+rVV10", "starting_structure": "a calculated one from the Alexandria database"}, "values": {"magnetic_order": "antiferromagnetic", "kind_of_order_is_decided_in_this_method": false, "net_moment_μB_per_formula_unit": 0.0, "site_moments_μB": {"Np": [0.85, -0.85], "Pu": [1.73, -1.73], "O1": [0.04, -0.04], "O2": [0.08, -0.08], "O3": [0.1, -0.1]}, "with_spin_orbit": {"sizes_of_spin_moments_μB": {"Np": 0.78, "Pu": 1.58}}, "without_it_on_the_same_k_points": {"sizes_of_spin_moments_μB": {"Np": 0.85, "Pu": 1.73}}, "list_of_orders": [{"order": "the ground state's order (spins opposed in none of the Np–Np pairs at 3.71 Å, none of the Np–Pu pairs at 3.72 Å, none of the bridged Np–Pu pairs at 4.16 Å and all of the other Np–Pu pairs at 4.16 Å)", "energy_meV_per_magnetic_atom": -0.9}, {"order": "parallel spins", "energy_meV_per_magnetic_atom": 0}, {"order": "spins opposed in half of the Np–Np pairs at 3.71 Å, half of the Np–Pu pairs at 3.72 Å, none of the bridged Np–Pu pairs at 4.16 Å and half of the other Np–Pu pairs at 4.16 Å", "energy_meV_per_magnetic_atom": 2.5}, {"order": "spins opposed in all of the Np–Np pairs at 3.71 Å, all of the Np–Pu pairs at 3.72 Å, none of the bridged Np–Pu pairs at 4.16 Å and all of the other Np–Pu pairs at 4.16 Å", "energy_meV_per_magnetic_atom": 4.9}, {"order": "Np opposed to Pu (spins opposed in none of the Np–Np pairs at 3.71 Å, all of the Np–Pu pairs at 3.72 Å, all of the bridged Np–Pu pairs at 4.16 Å and all of the other Np–Pu pairs at 4.16 Å)", "energy_meV_per_magnetic_atom": 11.4}]}, "ground_state": {"method": "r²SCAN+rVV10", "program": "dft", "energy_above_hull_meV_per_atom": 49}, "notes_on_the_results": {"notes": ["By their coarse meshes of k-points, the list's energies can be several meV off.", "The crystal's relaxation moved far from the starting structure.", "The crystal's strongest bonds, judged by their lengths, formed layers before its relaxation, and now form a three-dimensional network.", "The magnetic order is undecided, since the lowest states are too close to rank with confidence. One of them has a net moment of 3.0 μB per formula unit, and the values are for another. Spins are parallel out to 3.72 Å, and opposed in half of the Np–Pu pairs at 4.16 Å and in all of the Np–Np pairs at 4.88 Å. The spins form alternating (011) layers, 4.0 Å apart.", "This is the lowest state found from 19 collinear starts. The list's distances and energies, per Np or Pu atom, are from rougher runs with fewer k-points, on the structure relaxed from parallel spins. With the full k-points, and relaxed only where that promised a gain, this state lies 0.9 meV per Np or Pu atom below parallel spins. Relaxing this order promised next to no gain, so its structure is the one to which the parallel start relaxed. In the rougher runs, an opposed order at +2.5 meV per Np or Pu atom has a gap in r²SCAN+rVV10 that is 0.12 eV wider than parallel spins'. The list leaves out further states, from +5.2 up."]}}